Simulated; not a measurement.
{"formula": "Tb2Ti2O5S2", "space_group": "I4/mmm", "property": "point defect", "of": {"defect": "Tb vacancy"}, "method": {"name": "DD-RSH-CAM supercell at one k-point, with the atoms held where r²SCAN left them after a search in PBEsol, and corrected for its size", "program": "VASP 6.6.1, with our DFT code for the band gap and the permittivities, and pydefect 0.10.1 for the correction"}, "notes": ["Charges from +1 to −3 were calculated, in a supercell of 99 atoms whose images lie 11.3 Å apart. There, at one mean-value k-point, away from Γ, VASP relaxed 27 defect structures with PBEsol, and then, with r²SCAN, the best at each charge that the defect held. A relaxation stops, often at its first step in the second functional, once it is predicted to gain under 4 meV more in the first or 8 meV in the second, and that gain is counted. One that runs out of steps may have up to 50 meV left. The size correction (after Kumagai and Oba) uses a static permittivity of 24 to 42 by axis.", "At a charge of −1 or above, the vacancy's holes can bond the anions around it in many ways. So further starting structures brought those anions together, or moved one towards the empty site. The most promising new structures, if any, were also relaxed in r²SCAN, and count where it finds them clearly lower. A still lower one isn't ruled out. A real Tb ion may take a hole itself, and turn tetravalent, so a state or level that has holes on other atoms may not be real.", "Only the nearest neighbours are listed, so longer bonds may be left out.", "The remaining notes are on the crystal's structure and ground state.", "Tb is calculated as trivalent, with its 4f electrons held in the core, so their moment and levels are left out. Its PAW file is pslibrary's, regenerated with an added f projector that was set by agreement with VASP.", "Tb's filled 4f level can really lie above the anions' bands, and narrow the gap greatly."], "caution": "Some of these results are doubtful; see the notes after them.", "values": {"host_band_gap_eV": 2.62, "stable_charges": null, "transition_levels": [{"charges": "+1/-3", "above_valence_band_eV": null, "below_conduction_band_eV": null}]}, "structure": {"cell": {"a": 3.778, "c": 22.951}, "sites": [["Tb", "4e", 0, 0, 0.3339], ["Ti", "4e", 0, 0, 0.0783], ["O", "2a", 0, 0, 0], ["O", "8g", 0, 0.5, 0.099], ["S", "4e", 0, 0, 0.2046]], "relaxed_in": "r²SCAN", "starting_structure": "a measured one from the Crystallography Open Database"}, "ground_state": {"method": "r²SCAN", "program": "our DFT code", "energy_above_hull_meV_per_atom": 0, "magnetic_order_without_4f_moments": "none"}, "notes_on_the_results": {"notes": ["VASP then ran DD-RSH-CAM on four of the defect's structures and on the perfect cell, with the atoms held. Those are the states that were stable in r²SCAN or might become so, and the hybrid hasn't tested any other charge. The valence-band top is the perfect cell's highest level, moved by r²SCAN's step from its k-point to the true top, and the gap of 2.6 eV is DD-RSH-CAM's by our DFT code. The 4f electrons of Tb are held in the core, so any band edge, level or trapping that they would bring is left out. DD-RSH-CAM's share of exact exchange falls from 100% at short range to 16% at long range, which is the inverse of the crystal's electronic permittivity, and is half way between at 0.4 Å. Where a band edge is made of d levels whose shell isn't full, DD-RSH-CAM's gap can be far too wide: by 1 to 3 eV in the monoxides from MnO to NiO (Liu et al., 2020, J. Phys.: Condens. Matter 32, 015502). In our tests it is 0.7 eV too wide in TiO₂, whose shell is empty, and in LiCoO₂, whose cobalt has no moment, it is 6.5 eV where HSE06 gives 4.2.", "As the Fermi level rises through the gap, the defect's charge seems to go from +1 to −3. (+1/−3) isn't settled: at a charge of 0, its electron might trap itself in so polar a crystal, and no distortion that would trap it was calculated. Whatever that state's energy, the charges +1 and −1 cross 1.37 eV above the valence-band top and 1.25 eV below the conduction-band bottom, so the donor level is at least that deep. The charge of −3 may not be stable at all, since the state at a charge of 0 may lie lower.", "Counting from the valence-band top, the study from r²SCAN's energies, in HSE06's gap of 1.9 eV, has (+1/−3) unsettled at 0.85 eV.", "At a charge of −3, its 4 nearest O (at first 2.44 Å away) move about 0.2 Å outwards, and its 5 nearest S (at first 2.81 to 2.97 Å away) move by under 0.05 Å on average. At a charge of +1, one S atom nearby moves 2.2 Å towards the site, and then has 2 S at 2.06 to 2.09 Å.", "These further numbers aren't settled. By DD-RSH-CAM's own states, at +1, −1, −2 and −3, (+1/−3) lies 1.20 eV above the valence-band top.", "The remaining notes are on the crystal's structure and ground state.", "At its size, the gap in r²SCAN is typically 20 to 40% too narrow, by our tests, and can be under half the real one."], "on_the_method": {"known_error": "This sort of defect wasn't checked systematically, but donors' levels deeper than 0.1 eV were 0.4 eV from measured ones on average, and anion vacancies' 0.2 eV."}}, "run_times": {"this_property": ["Our DFT code, r²SCAN DFPT permittivity and Born charges with their ground state (11 atoms, 128 k-points, 512-point k-mesh for the field's response in a reduced basis, 1,536-point k-mesh for the sum of the electric susceptibility): 3.9 min on 16 vCPUs (AMD EPYC).", "Our DFT code, RPA@r²SCAN dielectric matrix at one q-point with its ground state (11 atoms, 9 k-points, 683 empty bands, 150 eV screening cutoff): 13 s on 16 vCPUs (AMD EPYC).", "Our DFT code, DD-RSH-CAM single point (11 atoms, 147 k-points): 59 s on 16 vCPUs (AMD EPYC).", "Our DFT code, DD-RSH-CAM's screened stand-in single point with band energies (11 atoms, 147 k-points, bands at 1 k-point): 1.9 min on 16 vCPUs (AMD EPYC).", "Our DFT code, r²SCAN single point (11 atoms, 72 k-points): 11 s on 4 vCPUs (AMD EPYC).", "Our DFT code, HSE06 single point with band energies (11 atoms, 147 k-points, bands at 1 k-point): 84 s on 16 vCPUs (AMD EPYC).", "Our DFT code, r²SCAN single point with band energies (11 atoms, 144 k-points, bands at 4 k-points): 11 s on 4 vCPUs (AMD EPYC).", "Our DFT code, r²SCAN DFPT Γ-point phonons, permittivity and Born charges with their ground state (11 atoms, 128 k-points, 512-point k-mesh for the field's response in a reduced basis, 1,536-point k-mesh for the sum of the electric susceptibility): 8.1 min on 16 vCPUs (AMD EPYC).", "pydefect, finite-size charge corrections, 39 runs: 2 to 6 s each on 4 vCPUs, summing to 1.8 min.", "Its runs, timed or not, include those on the perfect crystal, and the semilocal search for the defect's structures."]}}